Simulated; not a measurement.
{"formula": "Mn5Ge3", "space_group": "C2/c", "property": "plasma frequency and Fermi velocity", "method": {"name": "r²SCAN", "program": "The DFT code and BoltzTraP2 26.3.1", "known_error": "In our tests on 28 metals, its plasma frequencies missed the measured ones by 13% in the median and were mostly too high, most of all in the magnets Fe and FeSn, at 1.7 and 2.6 times the measured."}, "notes": ["BoltzTraP2 interpolated the bands from 1910 irreducible k-points. The sums over the Fermi surface are at 300 K, without spin–orbit coupling. The plasma frequency is Drude's, unscreened. All electrons are taken to have one mean free path λ, which isn't calculated. Correlations that make electrons heavier are left out.", "These are the figures of the magnetic order that is given, and can change much with that order.", "The remaining notes are on the crystal's structure and ground state.", "r²SCAN can give a metal moments that are too large, or that the real one lacks, and can choose the wrong order.", "r²SCAN's large moments on Mn made several metals' volumes over 5% too large in our tests."], "values": {"plasma_frequency_eV": 3.17, "rms_fermi_velocity_1e5_m_per_s": 3.15, "resistivity_times_mean_free_path_1e-16_ohm_m2": 19.6, "lowest_plasma_frequency_eV": 3.02, "highest_plasma_frequency_eV": 3.3, "resistivity_times_mean_free_path_along_best_axis_1e-16_ohm_m2": 19.2, "resistivity_times_mean_free_path_along_worst_axis_1e-16_ohm_m2": 20.4, "spin_polarisation_of_current_percent": 63}, "structure": {"cell": {"a": 11.656, "b": 7.488, "c": 6.652, "beta": 124.32}, "sites": [["Mn", "4c", 0.25, 0.25, 0], ["Mn", "8f", 0.0853, 0.1913, 0.1628], ["Mn", "8f", 0.1284, 0.4273, 0.5332], ["Ge", "4e", 0, 0.6779, 0.25], ["Ge", "8f", 0.1827, 0.086, 0.5901]], "relaxed_in": "r²SCAN", "starting_structure": "a guess, made by putting other elements into another crystal's structure, and relaxing or resizing it with learned potentials"}, "ground_state": {"method": "r²SCAN", "program": "dft", "energy_above_hull_meV_per_atom": 63, "magnetic_order": "ferromagnetic"}, "notes_on_the_results": {"notes": ["The plasma frequency is 3.30 eV normal to the ab plane, 3.20 along b and 3.02 along a, with a root mean square of 3.17.", "The resistivity times λ is 19.2 × 10⁻¹⁶ Ω m² at 7° from a, 19.3 at 7° from the normal to the ab plane and 20.4 along b, with a harmonic mean of 19.6.", "The mean plasma frequency is 2.87 eV for the majority spin and 1.36 eV for the minority spin, which add in squares. In these sums the two spins have 0.16 and 0.43 states per eV and atom, with root-mean-square velocities of 5.50 and 1.58 × 10⁵ m/s. With one relaxation time, the current's spin polarisation is 63%, in favour of the majority spin.", "The remaining notes are on the crystal's structure and ground state.", "The crystal lies 63 meV per atom above another structure of this formula, one from the Materials Project in space group P6_3/mcm."]}, "run_times": {"this_property": ["r²SCAN single point with band energies, 13 runs (16 atoms, 384 k-points, spin-polarised): from 50 s (bands at 100 k-points) to 1.9 min (bands at 320 k-points) on 16 vCPUs (AMD EPYC), summing to 18 min.", "BoltzTraP2, band interpolation and Boltzmann transport, 4 runs (16 atoms, 15 bands): from 7 s (100 irreducible k-points) to 21 s (1,910 irreducible k-points) on 4 vCPUs (AMD EPYC), summing to 46 s.", "Together these used 4.8 vCPU-hours."]}}